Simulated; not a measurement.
{"formula": "CdGa4P4S", "space_group": "R3m", "property": "infrared spectrum", "method": {"name": "r²SCAN, from the harmonic vibrations at Γ and the Born charges", "program": "dft", "known_error": "In our tests of r²SCAN on 200 measured infrared and Raman lines of 41 crystals, half of the frequencies were within 1.6% and nine in ten within 7%, soft ones worst, but no intensity was compared with a measurement."}, "notes": ["By symmetry, the optical modes are 9A1 + 9E, seen in both Raman and infrared spectra.", "Only a few kinds of bond are examined in naming a mode's motion, so it may also stretch others.", "The lines are at their harmonic, transverse frequencies. Stability away from Γ wasn't calculated. Intensities are areas, averaged over directions and for a mole of the formula as it's written. A relative one has the largest as 100. Brackets give the direction of the field that is absorbed. Only the main shares of the kinetic energy are given.", "The remaining notes are on the crystal's structure and ground state.", "The gap in r²SCAN is typically 20 to 30% too narrow, by our tests."], "structure": {"cell": {"a": 3.885, "c": 48.454}, "sites": [["Cd", "3a", 0, 0, 0], ["Ga", "3a", 0, 0, 0.1969], ["Ga", "3a", 0, 0, 0.4007], ["Ga", "3a", 0, 0, 0.5947], ["Ga", "3a", 0, 0, 0.7988], ["P", "3a", 0, 0, 0.0516], ["P", "3a", 0, 0, 0.2459], ["P", "3a", 0, 0, 0.4497], ["P", "3a", 0, 0, 0.8478], ["S", "3a", 0, 0, 0.6421]], "relaxed_in": "r²SCAN", "starting_structure": "a calculated one, made by putting other elements into a structure from the Materials Project or the Crystallography Open Database and relaxing it with the learned potential PET-OMat"}, "values": {"infrared_active_lines": 18, "strongest_line_cm-1": 337, "its_intensity_km_per_mol": 1016, "total_intensity_km_per_mol": 3275, "highest_polar_longitudinal_frequency_cm-1": 390, "lines": [{"frequency_cm-1": 44, "symmetry": "E (⊥ c)", "relative_intensity": 0, "raman_active": true, "kinetic_energy": "Cd 57%, Ga 23%"}, {"frequency_cm-1": 54, "symmetry": "E (⊥ c)", "relative_intensity": 0, "raman_active": true, "kinetic_energy": "Ga 68%, P 28%"}, {"frequency_cm-1": 71, "symmetry": "E (⊥ c)", "relative_intensity": 0, "raman_active": true, "kinetic_energy": "Ga 71%, P 26%"}, {"frequency_cm-1": 82, "symmetry": "E (⊥ c)", "relative_intensity": 0, "raman_active": true, "kinetic_energy": "Ga 74%, P 26%"}, {"frequency_cm-1": 119, "symmetry": "A1 (∥ c)", "relative_intensity": 0, "raman_active": true, "kinetic_energy": "Cd 45%, Ga 36%, P 17%"}, {"frequency_cm-1": 127, "symmetry": "A1 (∥ c)", "relative_intensity": 0, "raman_active": true, "kinetic_energy": "Ga 73%, P 19%"}, {"frequency_cm-1": 195, "symmetry": "A1 (∥ c)", "relative_intensity": 1, "raman_active": true, "kinetic_energy": "Ga 64%, Cd 26%"}, {"frequency_cm-1": 214, "symmetry": "A1 (∥ c)", "relative_intensity": 0, "raman_active": true, "kinetic_energy": "Ga 92%"}, {"frequency_cm-1": 234, "symmetry": "E (⊥ c)", "relative_intensity": 30, "raman_active": true, "kinetic_energy": "S 83%, Cd 16%"}, {"frequency_cm-1": 337, "symmetry": "A1 (∥ c)", "relative_intensity": 100, "raman_active": true, "kinetic_energy": "P 52%, Ga 23%, S 21%"}, {"frequency_cm-1": 345, "symmetry": "E (⊥ c)", "relative_intensity": 46, "raman_active": true, "kinetic_energy": "P 70%, Ga 29%", "motion": "stretches Ga–P"}, {"frequency_cm-1": 354, "symmetry": "E (⊥ c)", "relative_intensity": 6, "raman_active": true, "kinetic_energy": "P 74%, Ga 26%", "motion": "stretches Ga–P"}, {"frequency_cm-1": 355, "symmetry": "E (⊥ c)", "relative_intensity": 56, "raman_active": true, "kinetic_energy": "P 72%, Ga 28%", "motion": "stretches Ga–P"}, {"frequency_cm-1": 358, "symmetry": "A1 (∥ c)", "relative_intensity": 15, "raman_active": true, "kinetic_energy": "P 77%"}, {"frequency_cm-1": 360, "symmetry": "E (⊥ c)", "relative_intensity": 67, "raman_active": true, "kinetic_energy": "P 72%, Ga 28%", "motion": "stretches Ga–P"}, {"frequency_cm-1": 367, "symmetry": "A1 (∥ c)", "relative_intensity": 0, "raman_active": true, "kinetic_energy": "P 83%", "motion": "stretches Ga–P"}, {"frequency_cm-1": 377, "symmetry": "A1 (∥ c)", "relative_intensity": 0, "raman_active": true, "kinetic_energy": "P 76%, Ga 21%", "motion": "stretches Ga–P"}, {"frequency_cm-1": 384, "symmetry": "A1 (∥ c)", "relative_intensity": 0, "raman_active": true, "kinetic_energy": "P 42%, S 33%, Ga 25%", "motion": "stretches Ga–P"}]}, "ground_state": {"method": "r²SCAN", "program": "dft", "energy_above_hull_meV_per_atom": 21, "magnetic_order": "none"}, "notes_on_the_results": {"notes": ["The Born charges, as means over directions and each element's atoms, are 2.12 for Cd, 2.21 for Ga, −2.11 for P and −2.51 for S. A line's dipole needn't follow from the mean Born charges, since their principal values run from 1.92 to 2.80 for Ga and from −3.64 to −1.94 for S."]}, "run_times": {"this_property": ["r²SCAN DFPT Γ-point phonons, permittivity and Born charges with their ground state (10 atoms, 100 k-points, 675-point k-mesh for the density and further k-points of its own for the field's response): 76 s on 16 vCPUs (Intel Xeon)."]}}